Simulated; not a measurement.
{"formula": "Sr2Ag5In5", "space_group": "Pmmm", "property": "orbital make-up of the electronic states", "method": {"name": "r²SCAN, with Löwdin's projections of the states", "program": "our DFT code", "known_error": "In our tests on 61 crystals, our DFT code and VASP agreed within 0.05 eV on a centre and 1 point on a share nine times in ten, but another choice of orbitals often changes a share by 10 to 60% of itself, and typically moves a centre by 0.1 eV, or by 0.3 for an early metal's d and 0.7 for a metal's p."}, "notes": ["Our DFT code projects the states on free atoms' orbitals, made orthogonal by Löwdin's method, and our own script averages over energy, so counts and shares are approximate.", "A shell's centre is the mean energy of the middle 80% of its filled states, over all its element's atoms, and its marks are the means around their 10% and 90% points. Its count includes its share of the bonds, so a formally empty shell has one too.", "Energies are from the Fermi level, and states are counted down to −12 eV, or −17 for In 5s and In 5p. A shell may have gaps between its marks, so its centre is a mean and needn't be a level. Weight in a distant band can pull a mark far out, and the centre too.", "Densities of states are of both spins, and are converged to about 5%, except beside narrow peaks and in dips. Those at the Fermi level are averaged over about 0.1 eV, so beside a steep edge they take in its tail.", "The rest of the states lies in shells that aren't named, such as most elements' outer s, or in no orbital, as between the atoms. Most metals' empty p shells aren't projected on, so their neighbours' counts and shares take in part of that weight.", "The empty d shell of Sr is projected on for the shares, and not for the counts.", "The d shell of Sr is wide enough to take in part of the neighbours' states, so its weight at the Fermi level can be too high.", "These states are calculated without spin–orbit coupling, which would split In 5p."], "values": {"filled_shells": {"Ag 4d": {"electrons_per_atom": 9.8, "centre_eV": -5.1, "lower_mark_eV": -5.9, "upper_mark_eV": -4.2}, "In 5s": {"electrons_per_atom": 1.2, "centre_eV": -5.77, "lower_mark_eV": -8.4, "upper_mark_eV": -1.6}, "In 5p": {"electrons_per_atom": 2.6, "centre_eV": -2.75, "lower_mark_eV": -6.7, "upper_mark_eV": -0.4}}, "states_at_the_fermi_level_per_eV_per_atom": 0.39, "mean_states_per_eV_per_atom_in_ranges_from_the_fermi_level": {"−1.5 to 0 eV": 0.41, "−0.3 to 0 eV": 0.42, "0 to 0.3 eV": 0.32, "0 to 1.5 eV": 0.3}, "shares_at_the_fermi_level_percent": {"In 5p": 49, "Sr 4d": 23, "In 5s": 7, "Ag 4d": 6, "the rest": 15}, "states_at_the_fermi_level_per_eV_per_atom_of_its_element": {"Sr 4d": 0.54, "Ag 4d": 0.053, "In 5s": 0.065, "In 5p": 0.46}}, "structure": {"cell": {"a": 4.671, "b": 5.993, "c": 10.239}, "sites": [["Sr", "1a", 0, 0, 0], ["Sr", "1g", 0, 0.5, 0.5], ["Ag", "1d", 0.5, 0, 0.5], ["Ag", "2q", 0, 0, 0.3378], ["Ag", "2r", 0, 0.5, 0.1652], ["In", "1f", 0.5, 0.5, 0], ["In", "4v", 0.5, 0.2508, 0.2604]], "relaxed_in": "r²SCAN", "starting_structure": "a calculated one from the Alexandria database"}, "ground_state": {"method": "r²SCAN", "program": "our DFT code", "energy_above_hull_meV_per_atom": 26, "magnetic_order": "none"}, "notes_on_the_results": {"notes": ["Within 1.5 eV of the Fermi level the density of states, per eV and atom and averaged over about 0.1 eV, is highest (0.43) at −0.20 eV. Within 1.5 eV of the Fermi level it is lowest (0.26) at +0.95 eV."]}, "run_times": {"this_property": ["Our DFT code, r²SCAN single point with density of states, 2 runs (12 atoms, 192 k-points, 1,078-point k-mesh for the density of states): 34 to 43 s each on 16 vCPUs (AMD EPYC).", "Of these, the runs added for the analysis of the shells (methods run: r²SCAN) used 11 vCPU-minutes.", "Of these, the runs added for the analysis of the Fermi level (methods run: r²SCAN) used 9.1 vCPU-minutes.", "A calculation may also rest on runs that weren't added for it."]}}